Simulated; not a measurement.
{"formula": "La3Au4Ge4", "space_group": "Immm", "property": "Bader charges", "method": {"name": "r²SCAN, with Bader's analysis of the density", "program": "our DFT code", "known_error": "In our tests on over 100 crystals, our DFT code's and VASP's mean charges of an element differed by 0.01 e in the median, and by about 0.3 e at most, in perchlorates, where our DFT code's match a calculation with all the electrons."}, "notes": ["Sites are numbered by element in the order of the structure's list, and are given only where an element's atoms differ by 0.05 e or more.", "A Bader charge is not an oxidation state: in a salt it's usually smaller, and in an alloy it also counts how the atoms share the space.", "Our own script averages the atoms' charges, and gives any maximum of the density on a bond between two like atoms of a non-metal or metalloid to those atoms.", "Electrons between the atoms, as in an electride, count as an atom's unless the density has a maximum there.", "The values leave out spin–orbit coupling."], "structure": {"cell": {"a": 4.365, "b": 4.431, "c": 25.782}, "sites": [["La", "2a", 0, 0, 0], ["La", "4j", 0.5, 0, 0.35], ["Au", "4i", 0, 0, 0.2512], ["Au", "4j", 0.5, 0, 0.0947], ["Ge", "4i", 0, 0, 0.4515], ["Ge", "4j", 0.5, 0, 0.1924]], "relaxed_in": "r²SCAN", "starting_structure": "a calculated one, made by putting other elements into a structure from the Materials Project or the Crystallography Open Database and relaxing it with the learned potential PET-OMat"}, "values": {"mean_charges_e": {"La": 1.63, "Au": -0.93, "Ge": -0.29}, "charges_of_unlike_sites_e": {"Au1": -0.71, "Au2": -1.15, "Ge1": -0.53, "Ge2": -0.06}, "mean_basin_volumes_Å3": {"La": 22.6, "Au": 24.8, "Ge": 20.6}}, "ground_state": {"method": "r²SCAN", "program": "our DFT code", "energy_above_hull_meV_per_atom": 0, "magnetic_order": "none"}, "run_times": {"this_property": ["Our DFT code, r²SCAN single point with Bader charges (11 atoms, 400 k-points): 18 s on 16 vCPUs (AMD EPYC)."]}}